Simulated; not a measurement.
{"formula": "La3Mg2Pd4", "space_group": "C2/m", "property": "electric field gradients and quadrupole couplings", "method": {"name": "r²SCAN", "program": "our DFT code", "known_error": "In our tests on 74 crystals, 83 quadrupole couplings of various elements lay typically 10% from the measured ones, and within 25% four times in five, though small ones can be far off."}, "notes": ["The gradients are for atoms at rest. Vzz is the tensor's principal value of largest size. A coupling is the size of eQVzz/h, for the isotope's tabulated quadrupole moment Q (Stone, IAEA, INDC(NDS)-0833, 2021). A site's number counts its element's sites in the structure's order."], "caution": "Some of these results are doubtful; see the notes after them.", "structure": {"cell": {"a": 12.352, "b": 4.237, "c": 9.174, "beta": 117.71}, "sites": [["La", "2a", 0, 0, 0], ["La", "4i", 0.3688, 0, 0.2918], ["Mg", "4i", 0.3228, 0, 0.6467], ["Pd", "4i", 0.0732, 0, 0.4171], ["Pd", "4i", 0.297, 0, 0.93]], "relaxed_in": "r²SCAN", "starting_structure": "a calculated one from the Alexandria database"}, "values": {"sites": {"La1": {"Vzz_1e21_V_per_m2": 3.12, "asymmetry": 0.1, "Vzz_axis": "at 66° to its shortest bond (to Pd)", "isotope": "139La", "quadrupole_coupling_size_MHz": 15.5, "highest_NQR_line_MHz": 3.33}, "La2": {"Vzz_1e21_V_per_m2": 4.46, "asymmetry": 0.91, "Vzz_axis": "at 71° to its shortest bond (to Pd)", "isotope": "139La", "quadrupole_coupling_size_MHz": 22.2, "highest_NQR_line_MHz": 4.33}, "Mg": {"Vzz_1e21_V_per_m2": -0.75, "asymmetry": 0.55, "isotope": "25Mg", "quadrupole_coupling_size_MHz": 3.6, "highest_NQR_line_MHz": 1.03}, "Pd1": {"Vzz_1e21_V_per_m2": -8.72, "asymmetry": 0.19, "isotope": "105Pd", "quadrupole_coupling_size_MHz": 139, "highest_NQR_line_MHz": 41.5}, "Pd2": {"Vzz_1e21_V_per_m2": -11.2, "asymmetry": 0.79, "isotope": "105Pd", "quadrupole_coupling_size_MHz": 178, "highest_NQR_line_MHz": 48.7}}}, "ground_state": {"method": "r²SCAN", "program": "our DFT code", "energy_above_hull_meV_per_atom": 35, "magnetic_order": "none"}, "notes_on_the_results": {"notes": ["The gradient at Pd1 and Pd2 is what is left of large parts that cancel. In our repeats of gradients over 0.3 × 10²¹ V/m² that passed our other checks, our DFT code's and VASP's sizes differed by over a quarter at 3 of 36 sites of Pd and 12 of 55 of Pt.", "At Mg, Pd1 and Pd2, a coarser mesh of k-points may change the gradient by up to a quarter, or by 0.04 × 10²¹ V/m² where it is small.", "Where the asymmetry is near 1, Vzz's sign and axis say little."]}, "run_times": {"this_property": ["Our DFT code, r²SCAN single point with electric field gradients, 2 runs (9 atoms): 46 s (972 k-points) and 66 s (1,920 k-points) on 16 vCPUs (Intel Xeon)."]}}